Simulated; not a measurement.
{"formula": "CsPF6", "space_group": "R-3", "property": "effective masses", "method": {"name": "r²SCAN without spin–orbit coupling or phonons, as the bare bands' conductivity masses, averaged over each edge's carriers at 300 K", "program": "The DFT code and BoltzTraP2 26.3.1", "known_error": "We have no test on bands as narrow as its holes', whose masses depend strongly on the functional, and whose real carriers often hop as small polarons, while in our tests the electrons' masses of 12 semiconductors were 8% off HSE06's."}, "notes": ["A carrier's mass is the harmonic mean over directions.", "The distance to the next band is the least at one k-point, among the states within 0.1 eV of the edge.", "Values are capped at 50 mₑ. A heavier mass is only rough, and the interpolation's noise can make it far too light.", "Coordinates of k are in the reciprocal axes of the conventional cell.", "The remaining notes are on the crystal's structure and ground state.", "The gap of a halide in r²SCAN is typically 25 to 35% too narrow, by our tests."], "structure": {"cell": {"a": 7.555, "c": 7.81}, "sites": [["Cs", "3a", 0, 0, 0], ["P", "3b", 0, 0, 0.5], ["F", "18f", 0.0495, 0.194, 0.62]], "relaxed_in": "r²SCAN", "starting_structure": "a calculated one from the Alexandria database"}, "values": {"electron_mass_mₑ": 0.55, "electron_masses_by_direction_mₑ": {"in the ab plane": 0.54, "along c": 0.59}, "electron_density_of_states_mass_mₑ": 0.55, "effective_density_of_conduction_states_at_300_K_per_cm3": 1e+19, "conduction_bottom_at": "Γ", "distance_to_the_next_conduction_band_eV": 1.99, "hole_mass_mₑ": "over 50", "hole_masses_by_direction_mₑ": {"in the ab plane": "over 50", "along c": "over 50"}, "hole_density_of_states_mass_mₑ": "over 50", "valence_top_at": "zone-boundary point k = (0.5, 0, 0.5)", "distance_to_the_next_valence_band_eV": 0.0}, "ground_state": {"method": "r²SCAN", "program": "dft", "energy_above_hull_meV_per_atom": 0, "magnetic_order": "none"}, "notes_on_the_results": {"notes": ["Holes, whose edge lies at the zone-boundary point k = (0.5, 0, 0.5): 58 mₑ in the ab plane and 100 along c, with a harmonic mean of 68. Their density-of-states mass, with all bands and valleys, is 53 mₑ. At the edge's own wavevector, the next band lies 0.06 eV lower. Among the states within 0.1 eV of the edge, that vertical distance falls to zero."]}, "run_times": {"this_property": ["r²SCAN single point with band energies, 3 runs (8 atoms, 81 k-points): from 11 s (bands at 91 k-points) to 17 s (bands at 93 k-points) on 4 vCPUs (Intel Xeon), summing to 43 s.", "r²SCAN single point with band energies, 2 runs (8 atoms, 81 k-points, bands at 320 k-points): 6 to 9 s each on 16 vCPUs (Intel Xeon).", "BoltzTraP2, band interpolation and Boltzmann transport (8 atoms, 4 bands, 226 irreducible k-points): 6 s on 4 vCPUs (AMD EPYC).", "Together these used 7.3 vCPU-minutes."]}}